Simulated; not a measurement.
{"formula": "Zr3Pd2Zn7", "space_group": "R-3m", "property": "relaxed structure and formation energy", "method": {"name": "r²SCAN", "program": "dft", "known_error": "On alloys and other crystals with few anions or none in our tests, it missed measured formation enthalpies by 0.05 eV per atom and volumes by 1.5% on average. Its competing phases and elements may have used any of our builds. Put on one zero, their energies agreed within 0.13 meV per atom in nine of ten, but about one magnetic run in fifty ended in another state."}, "notes": ["A learned potential took the relaxation's first steps, and DFT finished it. No distortion of lower symmetry was looked for, except any that an order of spins or orbitals brings, so the crystal may be unstable against one.", "The hull is built from a list of measured and predicted phases of these elements, in the same method. Most of those were relaxed by a learned potential and then loosely by DFT, which in a few left the potential's cell as it was.", "In our tests the cohesive energies of 22 transition metals missed by 0.4 eV per atom on average, and a compound carries its elements' errors in proportion.", "The states at the Fermi level are averaged over about 0.1 eV.", "A label such as Zr1 counts that element's sites, in the structure's order.", "The formation energy is relative to ω-Zr (lower in r²SCAN than its usual form), fcc Pd (ferromagnetic in r²SCAN, unlike the real metal; the moments lower that metal by about 10 meV per Pd atom) and hcp Zn.", "Our list of phases has no other structure of this formula, so none was compared.", "r²SCAN can give a metal moments that are too large, or that the real one lacks, and can choose the wrong order."], "structure": {"cell": {"a": 5.153, "c": 25.343}, "sites": [["Zr", "3a", 0, 0, 0], ["Zr", "6c", 0, 0, 0.1451], ["Pd", "6c", 0, 0, 0.3344], ["Zn", "3b", 0, 0, 0.5], ["Zn", "18h", 0.1644, 0.8356, 0.2495]], "relaxed_in": "r²SCAN", "before_relaxation": {"source": "a calculated one from the Alexandria database", "space_group": "R-3m", "cell": {"a": 5.204, "c": 25.531}, "sites": [["Zr", "3a", 0, 0, 0], ["Zr", "6c", 0, 0, 0.1448], ["Pd", "6c", 0, 0, 0.3345], ["Zn", "3b", 0, 0, 0.5], ["Zn", "18h", 0.1641, 0.8359, 0.2491]]}}, "values": {"formation_energy_eV_per_atom": -0.415, "energy_above_hull_meV_per_atom": 45, "cohesive_energy_eV_per_atom": 3.38, "band_gap_eV": 0.0, "states_at_fermi_level_per_eV_per_atom": 0.54, "unenhanced_sommerfeld_coefficient_mJ_per_K2_per_mol_of_atoms": 1.28, "density_g_per_cm3": 8.07, "volume_Å3_per_atom": 16.19, "magnetic_order": "ferromagnetic", "kind_of_order_is_decided_in_this_method": true, "net_moment_μB_per_formula_unit": 2.61, "dimensions_of_bonding": 3, "is_polar": false, "nearest_neighbours_Å": {"Zn–Zn": 2.54, "Pd–Zn": 2.58, "Zr–Pd": 2.98, "Zr–Zn": 3.01}, "neighbours": {"Zr1": "6 Pd at 2.98 Å, 12 Zn at 3.34 Å and 2 Zr at 3.68 Å", "Zr2": "12 Zn (6 at 3.01 and 6 at 3.03 Å) and 4 Zr (3 at 3.17 and 1 at 3.68 Å)", "Pd": "6 Zn (3 at 2.58 and 3 at 2.60 Å), 3 Zr at 2.98 Å and 3 Pd at 2.98 Å", "Zn1": "6 Zn at 2.59 Å and 6 Zr at 3.03 Å [icosahedron]", "Zn2": "5 Zn (2 at 2.54, 1 at 2.59 and 2 at 2.61 Å), 2 Pd at 2.58 and 2.60 Å and 5 Zr (2 at 3.01, 1 at 3.03 and 2 at 3.34 Å) [icosahedron]"}, "lowest_mixture_of_other_formulas": [{"formula": "ZrZn2", "space_group": "Fd-3m", "share_of_atoms": 0.667, "formation_energy_eV_per_atom": -0.374, "structure_is_from": "the Materials Project"}, {"formula": "PdZn", "space_group": "P4/mmm", "share_of_atoms": 0.222, "formation_energy_eV_per_atom": -0.596, "structure_is_from": "the Materials Project"}, {"formula": "ZrPd2Zn", "space_group": "Pmmn", "share_of_atoms": 0.111, "formation_energy_eV_per_atom": -0.7, "structure_is_from": "OQMD"}], "energy_above_that_mixture_meV_per_atom": 45}, "run_times": {"relaxation_and_ground_state": ["The learned potential PET-MAD, first guess at the structure, which DFT may not use (12 atoms): 11 s on 4 vCPUs (AMD EPYC).", "r²SCAN single point, 3 runs (12 atoms): from 16 s (49 k-points, spin-polarised) to 29 s (256 k-points, spin-polarised, light settings) on 4 vCPUs (Intel Xeon), summing to 63 s.", "r²SCAN single point, 10 runs (spin-polarised): from 22 s (12 atoms, 500 k-points) to 2.4 min (48 atoms, 196 k-points) on 16 vCPUs (Intel Xeon), summing to 10 min.", "r²SCAN relaxation (12 atoms, 196 k-points, spin-polarised, 5 steps): 21 s on 16 vCPUs (Intel Xeon).", "r²SCAN single point (12 atoms, 256 k-points, spin-polarised, light settings): 2.9 min on 4 vCPUs (Intel Xeon).", "r²SCAN single point (24 atoms, 128 k-points, spin-polarised, light settings): 50 s on 16 vCPUs (Intel Xeon).", "r²SCAN single point with band energies (12 atoms, 784 k-points, bands at 150 k-points, spin-polarised): 43 s on 16 vCPUs (Intel Xeon).", "Together these used 3.6 vCPU-hours."]}}